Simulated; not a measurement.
{"formula": "Nb2P4O15", "space_group": "P2_1", "property": "core-level binding energy in X-ray photoemission", "of": {"line": "P 2p3/2"}, "method": {"name": "HSE06 without the valence electrons' spin–orbit coupling, with a core electron taken out of one atom in a supercell of 84 atoms, and the valence electrons relaxed (ΔSCF)", "program": "dft", "known_error": "In our tests without moments, this calculation in HSE06 missed 25 measured lines of B to Ti by 0.45 eV on average, mostly on the low side."}, "notes": ["The hole leaves the supercell charged. The DFT code adds 0.68 eV for its periodic images, with the electrons' permittivity of 2.8 to 2.9 that it gives in r²SCAN.", "Counted from the valence band's top, an energy tells as much of that top as of the atom's charge, and a spectrum that is counted from the Fermi level would lie higher.", "The sites of P are numbered as the structure lists them, and a value without a site is the mean over its atoms.", "The energies are the calculation's own, with no measured line to set their scale. In the supercell, the DFT code's search for a lower state of the electrons was off. Satellites, vibrations and surfaces are left out.", "The remaining notes are on the crystal's structure and ground state.", "In a wide-gap oxide of Ti, V, Nb, Ta, Mo or W, the gap in r²SCAN is typically 0 to 15% below the measured edge of absorption, by our tests."], "values": {"binding_energy_from_the_valence_band_top_eV": 130.55, "binding_energy_from_the_valence_band_top_by_site_eV": {"P1": 130.37, "P2": 130.44, "P3": 130.68, "P4": 130.71}, "counted_from": "the valence band's top"}, "structure": {"cell": {"a": 8.435, "b": 6.649, "c": 10.951, "beta": 105.79}, "sites": [["Nb", "2a", 0.1961, 0, 0.4017], ["Nb", "2a", 0.2158, 0.9766, 0.8975], ["P", "2a", 0.1732, 0.6731, 0.1432], ["P", "2a", 0.1901, 0.2971, 0.6577], ["P", "2a", 0.413, 0.6149, 0.6113], ["P", "2a", 0.4163, 0.3512, 0.1456], ["O", "2a", 0.0153, 0.5566, 0.094], ["O", "2a", 0.0355, 0.4152, 0.5983], ["O", "2a", 0.1606, 0.2149, 0.3159], ["O", "2a", 0.1707, 0.809, 0.7769], ["O", "2a", 0.1735, 0.809, 0.2534], ["O", "2a", 0.1993, 0.2271, 0.7909], ["O", "2a", 0.2193, 0.1273, 0.5739], ["O", "2a", 0.2218, 0.7826, 0.0376], ["O", "2a", 0.2815, 0.7108, 0.5113], ["O", "2a", 0.3089, 0.1986, 0.0661], ["O", "2a", 0.319, 0.5193, 0.1975], ["O", "2a", 0.3451, 0.4425, 0.6823], ["O", "2a", 0.4463, 0.0215, 0.4294], ["O", "2a", 0.464, 0.957, 0.9143], ["O", "2a", 0.4818, 0.7692, 0.7213]], "relaxed_in": "r²SCAN", "starting_structure": "a calculated one from the Materials Project"}, "ground_state": {"method": "r²SCAN", "program": "dft", "energy_above_hull_meV_per_atom": 15, "magnetic_order": "none"}, "notes_on_the_results": {"notes": ["The same calculation in plain r²SCAN gives a mean of 133.20 eV. Part of that difference is the core's own, and alike in all of the element's crystals.", "The remaining notes are on the crystal's structure and ground state.", "The crystal's relaxation began in space group P1 with 42 atoms in the primitive cell, and ended within 0.03 Å of the higher symmetry of space group P2_1."]}, "run_times": {"this_property": ["HSE06 single point (42 atoms, 8 k-points): 30 s on 16 vCPUs (AMD EPYC).", "r²SCAN DFPT permittivity and Born charges with their ground state (42 atoms, 18 k-points, further k-points of its own for the field's response): 54 s on 16 vCPUs (AMD EPYC).", "pydefect, image-charge correction: 2 s on 4 vCPUs (AMD EPYC).", "HSE06 ΔSCF core-level binding energy from a ground state and a spin-polarised core-hole run, 4 runs (84 atoms, 4 k-points): 14 to 18 min each on 32 vCPUs, summing to 65 min.", "r²SCAN single point (42 atoms, 8 k-points): 22 s on 4 vCPUs (AMD EPYC).", "r²SCAN ΔSCF core-level binding energy from a ground state and a spin-polarised core-hole run, 4 runs (84 atoms, 4 k-points): 77 to 96 s each on 16 vCPUs, summing to 5.7 min.", "Together these used 37 vCPU-hours."]}}